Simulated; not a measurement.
{"formula": "Ag6ZnAl5", "space_group": "C2/m", "property": "electric field gradients and quadrupole couplings", "method": {"name": "r²SCAN", "program": "dft", "known_error": "In our tests on 74 crystals, 83 quadrupole couplings of various elements lay typically 10% from the measured ones, and within 25% four times in five, though small ones can be far off."}, "notes": ["The gradients are for atoms at rest. Vzz is the tensor's principal value of largest size. A coupling is the size of eQVzz/h, for the isotope's tabulated quadrupole moment Q (Stone, IAEA, INDC(NDS)-0833, 2021). A site's number counts its element's sites in the structure's order."], "caution": "Some of these results are doubtful; see the notes after them.", "structure": {"cell": {"a": 14.159, "b": 5.75, "c": 4.902, "beta": 104}, "sites": [["Ag", "4g", 0, 0.2509, 0], ["Ag", "8j", 0.167, 0.2503, 0.7603], ["Zn", "2c", 0, 0, 0.5], ["Al", "2d", 0, 0.5, 0.5], ["Al", "4i", 0.1652, 0, 0.2655], ["Al", "4i", 0.3326, 0, 0.734]], "relaxed_in": "r²SCAN", "starting_structure": "a calculated one from the Alexandria database"}, "values": {"sites": {"Ag1": {"Vzz_1e21_V_per_m2": 0.85, "asymmetry": 0.22}, "Ag2": {"Vzz_1e21_V_per_m2": -0.77, "asymmetry": 0.61}, "Zn": {"Vzz_1e21_V_per_m2": 0.6, "asymmetry": 0.28, "isotope": "67Zn", "quadrupole_coupling_size_MHz": 1.76, "highest_NQR_line_MHz": 0.521}, "Al1": {"Vzz_1e21_V_per_m2": -0.28, "asymmetry": 0.89, "Vzz_axis": "at 38° to its shortest bond (to Ag)", "isotope": "27Al", "quadrupole_coupling_size_MHz": 0.997, "highest_NQR_line_MHz": 0.268}, "Al2": {"Vzz_1e21_V_per_m2": 0.26, "asymmetry": 0.57, "Vzz_axis": "at 86° to its shortest bond (to Ag)", "isotope": "27Al", "quadrupole_coupling_size_MHz": 0.916, "highest_NQR_line_MHz": 0.26}, "Al3": {"Vzz_1e21_V_per_m2": 0.36, "asymmetry": 0.16, "Vzz_axis": "at 82° to its shortest bond (to Ag)", "isotope": "27Al", "quadrupole_coupling_size_MHz": 1.29, "highest_NQR_line_MHz": 0.385}}}, "ground_state": {"method": "r²SCAN", "program": "dft", "energy_above_hull_meV_per_atom": 38, "magnetic_order": "none"}, "notes_on_the_results": {"notes": ["At Al1, a coarser mesh of k-points changes the gradient by 9%.", "At Al2, a coarser mesh of k-points changes the gradient by 12%.", "At Al3, a coarser mesh of k-points changes the gradient by 8%.", "By Löwdin's projections, Al1's p orbital along the axis of Vzz holds 0.96 electrons, and the two across it 0.92 each on average; Al2's p orbital along the axis of Vzz holds 0.96 electrons, and the two across it 0.86 each on average; Al3's p orbital along the axis of Vzz holds 0.88 electrons, and the two across it 0.85 each on average. These counts move charge from anions to cations, so they compare only between sites with like neighbours, and to about 0.03 electron. In our tests an imbalance of under 0.2 electron followed the gradient poorly.", "At Ag1, Ag2 and Zn, a coarser mesh of k-points may change the gradient by up to a quarter, or by 0.04 × 10²¹ V/m² where it is small.", "Where the asymmetry is near 1, Vzz's sign and axis say little.", "The remaining notes are on the crystal's structure and ground state.", "The crystal's relaxation began in space group P-1 with 12 atoms in the primitive cell, and ended within 0.03 Å of the higher symmetry of space group C2/m."]}, "run_times": {"this_property": ["r²SCAN single point with electric field gradients, 2 runs (12 atoms): 12 s (480 k-points) and 20 s (1,008 k-points) on 16 vCPUs (AMD EPYC).", "r²SCAN single point (12 atoms, 480 k-points): 17 s on 16 vCPUs (AMD EPYC).", "Together these used 13 vCPU-minutes."]}}